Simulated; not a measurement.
{"formula": "Ac3Cu2AmO8", "space_group": "P4mm", "property": "magnetic ground state among collinear orders", "method": {"name": "r²SCAN", "program": "dft", "known_error": "On compounds of Ce, Yb and the actinides in our tests, it told rightly whether a magnet has a net moment or is an antiferromagnet in 29 of 41, and gave moments to 30 of 43 that have no magnetic order."}, "notes": ["The moments are spins alone, and a site's is that within a sphere whose radius is about 0.4 of its atom's shortest bond.", "A label such as Cu1 counts that element's sites, in the structure's order.", "The values with spin–orbit coupling rest on a further run, with no atom moved and the spins started along c. All the others leave it out.", "The polarisation is averaged over about 0.1 eV.", "Nearly all the compounds of Am from which the hull is built are copies of like elements' compounds, so a missing competing phase is likelier than usual.", "r²SCAN binds monovalent Cu in oxides too weakly against divalent Cu and the metal, by about 0.1 eV for each Cu atom in our test against measurement. So it makes Cu₂O unstable against CuO and Cu, though the real one is stable.", "A partly filled 5f shell has several states in r²SCAN, and a calculation can end in one that is up to 0.1 eV per atom above the lowest, with another gap and another ranking of the magnetic orders. In our tests against measurement, r²SCAN bound trivalent americium too weakly, by about 0.8 eV for each Am atom, and tetravalent by 0.4. So it can make americium divalent where it really isn't.", "The moments on americium are the spins alone, without the orbital moment. In trivalent americium, the usual kind, the orbital moment cancels the spin, so americium may really have no moment.", "This is the lowest state found from 16 collinear starts. The list's distances and energies, per Am, are from rougher runs with fewer k-points, on the structure relaxed from parallel spins.", "Without a U, r²SCAN can turn an insulating oxide or halide with moments into a metal.", "r²SCAN can give a metal moments that are too large, or that the real one lacks, and can choose the wrong order."], "caution": "Some of these results are doubtful; see the notes after them.", "structure": {"cell": {"a": 4.035, "c": 12.856}, "sites": [["Cu", "1a", 0, 0, 0], ["Cu", "1b", 0.5, 0.5, 0.476], ["Ac", "1a", 0, 0, 0.3306], ["Ac", "1a", 0, 0, 0.6269], ["Ac", "1b", 0.5, 0.5, 0.8404], ["Am", "1b", 0.5, 0.5, 0.1252], ["O", "2c", 0.5, 0, 0.2181], ["O", "2c", 0.5, 0, 0.475], ["O", "2c", 0.5, 0, 0.7351], ["O", "2c", 0.5, 0, 0.9985]], "relaxed_in": "r²SCAN", "starting_structure": "a guess, made by putting other elements into another crystal's structure, with its cell estimated from like compounds, by learned potentials and a fit to DFT's volumes"}, "values": {"magnetic_order": "ferromagnetic", "kind_of_order_is_decided_in_this_method": false, "net_moment_μB_per_formula_unit": 5.26, "magnetisation_T": 0.29, "site_moments_μB": {"Cu1": -0.09, "Cu2": -0.09, "Am": 5.16, "O1": -0.06, "O4": -0.07}, "spin_polarisation_at_fermi_level_percent": 73, "with_spin_orbit": {"sizes_of_spin_moments_μB": {"Am": 4.9}, "net_spin_moment_μB_per_formula_unit": 5.28}, "without_it_on_the_same_k_points": {"sizes_of_spin_moments_μB": {"Am": 5.15}, "net_spin_moment_μB_per_formula_unit": 5.31}, "list_of_orders": [{"order": "parallel spins", "energy_meV_per_magnetic_atom": 0}, {"order": "spins opposed in none of the Am–Am pairs at 4.04 Å and all at 12.87 Å", "energy_meV_per_magnetic_atom": 0.0}, {"order": "spins opposed in half of the Am–Am pairs at 4.04 Å and none at 12.87 Å", "energy_meV_per_magnetic_atom": 2.1}, {"order": "spins opposed in all of the Am–Am pairs at 4.04 Å and none at 12.87 Å", "energy_meV_per_magnetic_atom": 40}]}, "ground_state": {"method": "r²SCAN", "program": "dft", "energy_above_hull_meV_per_atom": 44}, "notes_on_the_results": {"notes": ["By their coarse meshes of k-points, the list's energies can be several meV off.", "The magnetic order is undecided, since the lowest states are too close to rank with confidence. The values are for one of them.", "r²SCAN puts the filled 5f levels of americium too high and the empty ones too low, which can close a gap, and then makes its magnetic order and spin polarisation unreliable."]}}